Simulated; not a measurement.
{"formula": "C10H15NO", "space_group": "P2_1", "property": "spin–orbit splittings at the band edges", "method": {"name": "r²SCAN with spin–orbit coupling", "program": "dft", "known_error": "In our tests on 11 semiconductors with no atom heavier than tellurium, r²SCAN's split-off energies were typically 5% under the measured ones (in Carrier and Wei, arXiv:cond-mat/0403409), while its gaps are usually too narrow, and its spin splittings have had only one test against measurement (Sakano et al., arXiv:1205.3005)."}, "notes": ["The bands, and so the gap, were made self-consistent with spin–orbit coupling, with no atom moved.", "Coordinates of k are in the reciprocal axes of the conventional cell.", "The remaining notes are on the crystal's structure and ground state.", "In a crystal of molecules, the gap in r²SCAN+rVV10 was typically 35 to 45% narrower than by G₀W₀ in our tests."], "caution": "The crystal's structure or ground state is in some doubt; see the notes after the results.", "values": {"r²SCAN_gap_without_the_coupling_eV": 4.88, "r²SCAN_gap_with_the_coupling_eV": 4.88, "valence_top_at": "zone-boundary point k = (0.5, 0, 0)", "conduction_bottom_at": "near k = (0.21, 0, −0.08)", "valence_spin_splitting_meV": 0, "valence_spin_splitting_coefficient_α_eV_Å": "under 0.05", "conduction_spin_splitting_meV": 0}, "structure": {"cell": {"a": 6.5, "b": 7.009, "c": 9.467, "beta": 94.16}, "sites": [["C", "2a", 0.0502, 0, 0.3054], ["C", "2a", 0.0429, 0.4179, 0.8346], ["C", "2a", 0.1249, 0.5965, 0.6189], ["C", "2a", 0.1584, 0.5808, 0.9168], ["C", "2a", 0.1974, 0.261, 0.8056], ["C", "2a", 0.2235, 0.5277, 0.0612], ["C", "2a", 0.2782, 0.4824, 0.1812], ["C", "2a", 0.3345, 0.236, 0.5669], ["C", "2a", 0.3446, 0.6389, 0.8297], ["C", "2a", 0.3567, 0.3416, 0.7067], ["H", "2a", 0.0797, 0.8631, 0.1041], ["H", "2a", 0.0517, 0.7018, 0.9193], ["H", "2a", 0.1234, 0.8857, 0.3697], ["H", "2a", 0.1113, 0.7522, 0.6211], ["H", "2a", 0.1714, 0.1027, 0.2855], ["H", "2a", 0.1241, 0.5551, 0.5076], ["H", "2a", 0.1148, 0.1397, 0.7556], ["H", "2a", 0.1739, 0.248, 0.5234], ["H", "2a", 0.274, 0.2093, 0.905], ["H", "2a", 0.3309, 0.4395, 0.2867], ["H", "2a", 0.35, 0.7938, 0.8178], ["H", "2a", 0.3632, 0.0845, 0.5886], ["H", "2a", 0.4902, 0.5936, 0.8845], ["H", "2a", 0.5141, 0.3218, 0.7534], ["H", "2a", 0.4761, 0.6941, 0.5844], ["O", "2a", 0.4701, 0.3047, 0.4684], ["N", "2a", 0.3288, 0.5506, 0.689]], "relaxed_in": "r²SCAN+rVV10", "starting_structure": "a measured one from the Crystallography Open Database"}, "ground_state": {"method": "r²SCAN+rVV10", "program": "dft", "energy_above_hull_meV_per_atom": 213, "magnetic_order": "none"}, "notes_on_the_results": {"notes": ["Without the coupling, neither edge is a threefold level that lies clear of the other bands, so no split-off energy is given.", "Spins at the valence edge: the band's two branches lie within 1 meV of each other. Near the zone-boundary point k = (0.5, 0, 0) they have no splitting that is linear in k, or one with a coefficient under 0.05 eV Å. The fit gives about 0.007, which is too small to be resolved here.", "Spins at the conduction edge: the band's two branches lie within 1 meV of each other. The edge is a valley away from the k-points at which time reversal makes them meet, so it has no linear coefficient.", "The remaining notes are on the crystal's structure and ground state.", "Its volume ends 9% smaller and its cell's a ends 7% shorter than in the measured structure from which it began. The calculation leaves out thermal and zero-point expansion."]}, "run_times": {"this_property": ["r²SCAN single point, 2 runs (54 atoms): 10 s (24 k-points) and 14 s (96 k-points) on 16 vCPUs (AMD EPYC).", "r²SCAN single point with band energies, 3 runs (54 atoms, 24 k-points): from 11 s (bands at 11 k-points) to 26 s (bands at 79 k-points) on 16 vCPUs (AMD EPYC), summing to 51 s.", "r²SCAN+SOC single point with band energies (54 atoms, 24 k-points, with a search for the band edges over many further k-points): 82 s on 16 vCPUs (AMD EPYC).", "Together these used 42 vCPU-minutes."]}}